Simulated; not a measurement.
{"formula": "Ti2Pd3", "space_group": "Cmcm", "property": "lattice thermal conductivity", "of": {"temperature_K": 600}, "method": {"name": "the phonons' Boltzmann equation with three-phonon, four-phonon and isotope scattering but none by electrons, and wave-like tunnelling between branches, on forces from r²SCAN", "program": "The DFT code, phono3py 4.13 and FourPhonon 1.3, with our own scripts for the force constants", "known_error": "In our test on six metals, against the lattice's part in published calculations that have the electrons' scattering, three came within 15% and three were about 2 to 4 times too high, and four carbides and nitrides that we checked for their high values were 4 to 9 times too high."}, "notes": ["The conductivity is a mean over directions, for the perfect lattice as it is at 0 K, whether or not that survives to this temperature.", "The force constants were fitted to the forces in 128 randomly displaced supercells, without the long-range forces of Born charges, which need a gap.", "In r²SCAN the crystal has no gap, or one of under 0.1 eV. Heat that electrons carry, which is most of a good metal's, is left out, and so is their scattering of phonons. In our test, InAs, InSb and black phosphorus, whose calculated gaps are under 0.1 eV, came within 13% of their measured conductivities. Cu, TiC and θ-TaN came within 15% of the lattice's part in published calculations that have that scattering, but W was 4 times as high. Al was about 2 to 3.5 times as high as published even without it. TiN, HfN, TaC and NbC, which were checked for their high values, were 4 to 9 times as high as published lattice parts.", "The strongest bonds set the cubic forces' share, which says little of a loosely held atom.", "The carriers' medians are weighted by the heat that each mode carries, and that of the free path needn't be the product of the other two. These medians follow whichever modes still carry the heat, so more scattering can raise them.", "Branches are counted from the lowest at each wavevector.", "The phonons' mesh has 1,014 wavevectors, and a listed mode's share of the heat is that of all its equivalent wavevectors together. The modes nearest Γ also stand for the longer waves that the mesh misses, so their shares, and those of the lowest frequencies, depend on the mesh. The four-phonon rates are sampled at random, so the lifetime and share of a mode that is scattered mostly that way can be far off.", "Tunnelling between branches is in the conductivity, and is left out of the shares of the heat and of the medians. Tunnelling isn't calculated again for any figure in grains, with one isotope or without four-phonon scattering.", "The grains' walls are taken to scatter every phonon.", "The heat capacity and the diffusivity too are the vibrations' alone.", "The supercells' electrons are smeared by 0.2 eV, which weakens any anomaly that comes from the Fermi surface.", "Wavevectors q are in the reciprocal axes of the conventional cell."], "caution": "Some of these results are doubtful; see the notes after them.", "structure": {"cell": {"a": 14.291, "b": 4.69, "c": 4.599}, "sites": [["Ti", "8g", 0.1079, 0.2303, 0.25], ["Pd", "4c", 0, 0.7039, 0.25], ["Pd", "8g", 0.1946, 0.719, 0.25]], "relaxed_in": "r²SCAN", "starting_structure": "a measured one from the Crystallography Open Database"}, "values": {"conductivity_W_per_m_K": 1.3, "conductivity_by_axis_W_per_m_K": {"a": 1.3, "b": 1.2, "c": 1.5}, "isotopically_pure_conductivity_W_per_m_K": 1.4, "conductivity_in_100_nm_grains_W_per_m_K": 1.3, "lattice_thermal_diffusivity_mm2_per_s": 0.51, "isochoric_heat_capacity_MJ_per_m3_K": 2.65, "heat_carriers": {"median_free_path_nm": 3.1, "median_speed_km_per_s": 1.9, "median_lifetime_ps": 1.7, "percent_of_heat_capacity_that_carries_half_the_heat": 2.4}, "frequency_below_which_heat_is_carried_cm-1": {"50%": 58, "90%": 211}, "percent_of_heat_by_frequency_cm-1": {"0 to 25": 11, "25 to 50": 32, "50 to 75": 18, "75 to 100": 9, "100 to 125": 4, "125 to 150": 5, "150 to 175": 4, "175 to 200": 4, "200 to 225": 6, "225 to 250": 5, "over 250": 3}, "percent_of_heat_by_branch": {"1": 18, "2": 21, "3": 18, "4": 3, "5": 3, "6": 3, "7 to 30": 34}, "modes_that_carry_the_most_heat": [{"branch": 3, "at": "q = (1/3, 0, 0)", "equivalent_wavevectors": 2, "frequency_cm-1": 40, "speed_km_per_s": 4.9, "lifetime_ps": 8.3, "percent_of_heat": 2.4}, {"branch": 3, "at": "q = (1/3, 1/13, 0)", "equivalent_wavevectors": 4, "frequency_cm-1": 48, "speed_km_per_s": 4.7, "lifetime_ps": 5.5, "percent_of_heat": 2.2}, {"branch": 3, "at": "q = (0, 1/13, 0)", "equivalent_wavevectors": 2, "frequency_cm-1": 29, "speed_km_per_s": 5.1, "lifetime_ps": 10, "percent_of_heat": 2.1}, {"branch": 3, "at": "q = (0, 1/13, 1/13)", "equivalent_wavevectors": 4, "frequency_cm-1": 36, "speed_km_per_s": 4.3, "lifetime_ps": 6.3, "percent_of_heat": 1.7}, {"branch": 3, "at": "q = (1/3, 0, 1/13)", "equivalent_wavevectors": 4, "frequency_cm-1": 47, "speed_km_per_s": 4.4, "lifetime_ps": 4.5, "percent_of_heat": 1.6}, {"branch": 3, "at": "q = (0, 0, 1/13)", "equivalent_wavevectors": 2, "frequency_cm-1": 30, "speed_km_per_s": 5.1, "lifetime_ps": 6.9, "percent_of_heat": 1.4}, {"branch": 2, "at": "q = (0, 1/13, 0)", "equivalent_wavevectors": 2, "frequency_cm-1": 12, "speed_km_per_s": 2.3, "lifetime_ps": 32, "percent_of_heat": 1.3}, {"branch": 2, "at": "q = (1/3, 1/13, 1/13)", "equivalent_wavevectors": 8, "frequency_cm-1": 28, "speed_km_per_s": 2.8, "lifetime_ps": 5.0, "percent_of_heat": 1.2}], "heat_capacity_weighted_anharmonic_linewidth_percent_of_frequency": 4.9, "cubic_forces_at_classical_thermal_displacements_percent_of_harmonic": 26, "four_phonon_percent_of_heat_carrying_phonons_scattering": 18, "tunnelling_percent_of_conductivity": 23}, "ground_state": {"method": "r²SCAN", "program": "dft", "energy_above_hull_meV_per_atom": 0, "magnetic_order": "none"}, "notes_on_the_results": {"notes": ["The conductivity would be 20% higher without four-phonon scattering, and 1% lower in the relaxation-time approximation.", "Our own correction for the longest sound waves, which phono3py's mesh samples poorly, gives 7% of the conductivity.", "At 600 K its phonons are strongly damped. Heat then also shifts their frequencies, which is left out, and can change the value by a third or more.", "A separate calculation of its harmonic spectrum, by frozen waves, found no imaginary mode at its own wavevectors."]}, "run_times": {"this_property": ["Drawing of randomly displaced supercells: 2 s on 4 vCPUs (AMD EPYC).", "r²SCAN single point, 132 runs: from 17 s (30 atoms, 36 k-points) to 1.8 min (50 atoms, 4×4×4 k-mesh) on 16 vCPUs, summing to 91 min.", "phono3py and FourPhonon, phonon Boltzmann transport with three-phonon scattering and randomly sampled four-phonon processes, after a fit of force constants to given forces (10 atoms, 1,014 three-phonon q-points): 5.1 min on 16 vCPUs (AMD EPYC).", "Together these used 26 vCPU-hours."]}}